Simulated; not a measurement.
{"formula": "Y3RhZn", "space_group": "Fmmm", "property": "plasma frequency and Fermi velocity", "method": {"name": "r²SCAN", "program": "The DFT code and BoltzTraP2 26.3.1", "known_error": "In our tests on 28 metals, its plasma frequencies missed the measured ones by 13% in the median and were mostly too high, most of all in the magnets Fe and FeSn, at 1.7 and 2.6 times the measured."}, "notes": ["BoltzTraP2 interpolated the bands from 2799 irreducible k-points. The sums over the Fermi surface are at 300 K, without spin–orbit coupling. The plasma frequency is Drude's, unscreened. All electrons are taken to have one mean free path λ, which isn't calculated. Correlations that make electrons heavier are left out."], "structure": {"cell": {"a": 6.306, "b": 9.328, "c": 16.154}, "sites": [["Y", "8i", 0, 0, 0.1971], ["Y", "16m", 0, 0.1858, 0.3981], ["Rh", "8f", 0.25, 0.25, 0.25], ["Zn", "8g", 0.1918, 0, 0]], "relaxed_in": "r²SCAN", "starting_structure": "a calculated one from the Alexandria database"}, "values": {"plasma_frequency_eV": 2.42, "rms_fermi_velocity_1e5_m_per_s": 3.3, "resistivity_times_mean_free_path_1e-16_ohm_m2": 29.2, "lowest_plasma_frequency_eV": 2.1, "highest_plasma_frequency_eV": 2.94, "resistivity_times_mean_free_path_along_best_axis_1e-16_ohm_m2": 19.9, "resistivity_times_mean_free_path_along_worst_axis_1e-16_ohm_m2": 38.5}, "ground_state": {"method": "r²SCAN", "program": "dft", "energy_above_hull_meV_per_atom": 46, "magnetic_order": "none"}, "notes_on_the_results": {"notes": ["The plasma frequency is 2.94 eV along a, 2.10 along c and 2.10 along b, with a root mean square of 2.42. On their own k-mesh, these sums have 0.49 states per eV and atom at the Fermi level.", "The resistivity times λ is 19.9 × 10⁻¹⁶ Ω m² along a, 37.4 along b and 38.5 along c, with a harmonic mean of 29.2."]}, "run_times": {"this_property": ["r²SCAN single point with band energies, 10 runs (10 atoms, 245 k-points): from 9 s (bands at 66 k-points) to 49 s (bands at 1,399 k-points) on 16 vCPUs (AMD EPYC), summing to 4.1 min.", "BoltzTraP2, band interpolation and Boltzmann transport, 5 runs (10 atoms, 7 bands): from 2 s (66 irreducible k-points) to 44 s (2,799 irreducible k-points) on 4 vCPUs (AMD EPYC), summing to 60 s.", "Together these used 70 vCPU-minutes."]}}